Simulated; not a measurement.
{"step": "Co(Me-amd)2* → Co(CH3NC(CH3)NCH2)(Me-amd)* + H*", "covered_by": "Si*, 22 in the cell, or 14.1 a nm²", "abbreviations": {"Me-amd": "N,N'-dimethylacetamidinate, C4H9N2"}, "face": "CoSi(100)", "about": "Part of a network of reactions for the thermal atomic layer deposition of CoSi on itself. The slab was cut from the crystal at rev-vdW-DF2's lattice (a = 4.419 Å), and is 7.5 Å thick, with its lowest 50% of atoms held and Co and Si outermost. In rev-vdW-DF2 it had the lowest surface energy, by only 1 to 3%, of 29 endings of 6 low-index faces that aren't polar, each in its smallest cell, at chemical potentials midway between those of the film's equilibria with its two neighbouring solids. In rev-vdW-DF2's tests of this slab with Cl, CO and an adatom, a finer k-mesh than the energies' moved an energy of adsorption by up to 0.008 eV (0.5%), a wider cell (where the site was the same) by 0.005 eV (0.3%), and more held layers by 0.01 eV (0.7%), where the percentages are of those energies' mean size. The clean slab has no moment in rev-vdW-DF2, but r²SCAN+rVV10 has a magnetic state that is 20 meV an atom lower, which isn't used.", "method": "Plane-wave PAW DFT in our DFT code. rev-vdW-DF2 made the structures and vibrations, from starts that learned potentials proposed, and r²SCAN+rVV10, optB88-vdW and RPBE are single points on those structures. optB88-vdW is close kin to rev-vdW-DF2, so their agreement shows little. RPBE has no dispersion, so it binds large fragments too weakly, to the slab and to each other. A star marks what is adsorbed. Energies are electronic, with no zero-point energy unless they say so. PET-MAD ran with D3 dispersion. The slab is Co64Si64, with its lowest 64 atoms held, in a cell of 1.56 nm² by 27.5 Å, with a dipole correction. Its k-mesh is 2×2 shifted for structures and 2×2 shifted for energies, which are extrapolated from a Gaussian smearing of 0.2 eV. Each energy had a search for lower electronic states. rev-vdW-DF2's also tested for a magnet, and the other methods have spin only where it found one. In a bond or a structure the slab's atoms are marked (s) and the layer's (l), and z is from the slab's highest atom under the layer alone. Atoms count as bonded within 1.22 times the sum of their covalent radii plus 0.1 Å, and hollows of different stacking aren't told apart. Wavenumbers are with the slab held still, so by the reduced mass the stretch of a bond to one of its atoms is too low, by up to about half where that atom is much the lighter. The layer is held still too, so the stretch of a heavy atom's bond to one of its light atoms can be several times too low. The layer serves as the surface. Its atoms stay near their places in the lowest arrangement found in which all touch the slab, and none of the slab's moves by over about 1.8 Å. Each energy is taken against that layer alone. Whatever the equation names is added to the whole layer. Whether such a layer would form, or last at a process's temperature, isn't tested here. Each reactant and product is at its lowest found, in a cell of its own with the whole layer.", "the_layer_alone_in_rev-vdW-DF2": {"copies_by_their_bonds": {"Si to 1 Co and 1 Si": 10, "Si to 2 Co and 2 Si": 4, "Si to 2 Co and 3 Si": 2, "Si to 1 Co": 2, "Si to 2 Co and 1 Si": 2, "Si to 1 Si": 2}, "contacts_of_bonding_length_between_copies": {"Si–Si": 30}}, "search": "The learned potential PET-MAD began 18 scans and 40 guesses with the bonds half made, and refined the lowest. Another search began from a low pose of Co(Me-amd)2* that DFT had relaxed. DFT tried only the lowest few paths, and a lower one may exist. Moves between sites are taken to be faster than the step.", "known_errors": ["Against 15 barriers of small molecules on Ru, Rh, Ir and NiAl, derived from measurements (three are those of functionals that match molecular beams, one of them RPBE), the mean absolute error was 0.41 eV (46% of the mean size) in rev-vdW-DF2, 0.50 (55%) in r²SCAN+rVV10, 0.35 (39%) in optB88-vdW and 0.16 (18%) in RPBE. On average rev-vdW-DF2 put the 7 from the gas 0.56 eV (77%) too low, the 5 splittings on the surface 0.29 eV (31%) too low and the 3 recombinations 0.28 eV (22%) too high. In rev-vdW-DF2, 29 differences between them of over 0.2 eV (0.87 on average) were 58% off, and 86% had the right sign. So rev-vdW-DF2 missed our pass mark (0.2 eV and 25%, with differences under 50% off and 85% right in sign). RPBE met it. Trends between faces are barely tested. No measured case had a halogen, a precursor or a large ligand, or was on Mo or a silicide.", "In all 26 whole reactions that were checked against tabulated enthalpies (of metal halides, carbonyls and RuO₄), all four methods put the way from the gaseous precursor to the film too far uphill, by a mean 1.6 to 1.9 eV a molecule (47% to 57% of the mean size). Their spread doesn't show this error, and how it's shared among the steps is unknown.", "That check is of clean faces. Among spectators only two values were checked, water's binding among O on Ru and CO's barrier to burning among O on Rh (with 0.44 of a layer, against the measured 0.5), and the mean absolute error was 0.18 eV (20% of the mean size) in rev-vdW-DF2, 0.33 (37%) in r²SCAN+rVV10, 0.18 (21%) in optB88-vdW and 0.27 (30%) in RPBE. These are too few for a pass.", "A lower arrangement may exist. A fragment that is no step's reactant has seldom had such a start.", "Of 161 random states and tops on covered faces, a search twice as long from another seed found one lower by over 0.1 eV for 29 (18%), by 1.12 eV at most, and only a higher one for 25. It found one for 1 of the 2 that had none.", "In 14 random cases with no spin in the narrower cells, VASP's r²SCAN+rVV10 gave the saddles' heights over their two ends within 0.008 eV of this program's on average (1.0% of their mean size), and 0.04 eV at worst."], "outcome": "The top is a saddle that was converged on DFT's forces, with a negative curvature along its mode. DFT relaxations from its two sides gave the structures before and after it. Those could stop at 0.05 eV/Å, so either may be a shelf and no true minimum.", "top_above_the_reactants_eV": {"covered": {"rev-vdW-DF2": 1.38, "r²SCAN+rVV10": 1.44, "optB88-vdW": 1.39, "RPBE": 1.66, "range": "0.28 eV, 19% of their mean size (0.06 eV without RPBE)"}, "clean": {"rev-vdW-DF2": 0.71, "r²SCAN+rVV10": 0.68, "optB88-vdW": 0.87, "RPBE": 1.04}}, "top_above_the_free_molecule_eV": {"covered": {"rev-vdW-DF2": -2.63, "r²SCAN+rVV10": -2.39, "optB88-vdW": -2.8, "RPBE": -0.52, "range": "2.28 eV, 109% of their mean size (0.41 eV without RPBE)", "signs": "agree"}, "clean": {"rev-vdW-DF2": -4.14, "r²SCAN+rVV10": -4.3, "optB88-vdW": -4.03, "RPBE": -1.39}}, "rise_of_the_top_from_the_clean_face_eV": {"rev-vdW-DF2": 1.52, "r²SCAN+rVV10": 1.91, "optB88-vdW": 1.23, "RPBE": 0.87, "range": "1.04 eV, 75% of their mean size (0.68 eV without RPBE)", "signs": "agree"}, "rates": {"about": "By transition-state theory, at kT/h over the highest in free energy of the top and the two sides, with no tunnelling, diffusion or count of equivalent paths. Where two fragments meet, a constant is per site, and is to be multiplied by both coverages. The adsorbate's atoms vibrate harmonically on a rigid slab, with imaginary modes and those under 50 cm⁻¹ raised to that, which understates the entropy of what is loosely bound. They leave out the layer's own vibrations and the entropy of its arrangements. The products apart have no energy here, so no rise to them is counted.", "°C": [200, 300, 400], "forward": {"rev-vdW-DF2_zero_point_change_to_the_top_eV": -0.18, "rev-vdW-DF2_prefactor_over_the_top_at_300_°C_per_s": "4.3e+12", "log10_rate_constant_per_s": {"rev-vdW-DF2": [-0.2, 2.1, 3.7], "r²SCAN+rVV10": [-0.9, 1.5, 3.2], "optB88-vdW": [-0.3, 2.0, 3.6], "RPBE": [-3.1, -0.3, 1.6], "range": [2.9, 2.4, 2.1], "range_without_RPBE": [0.7, 0.6, 0.5]}}, "from_the_gas": {"about": "Of an ideal gas that is trapped at every collision, and then either leaves or takes this step, on 15 sites a nm².", "collisions_per_site_and_s_at_10_Pa": [5300.0, 4800.0, 4500.0], "log10_chance_per_collision": {"rev-vdW-DF2": [0.0, 0.0, 0.0], "r²SCAN+rVV10": [0.0, 0.0, 0.0], "optB88-vdW": [0.0, 0.0, 0.0], "RPBE": [-3.6, -4.6, -5.3], "range": [3.6, 4.6, 5.3], "range_without_RPBE": [0.0, 0.0, 0.0]}}}, "in_rev-vdW-DF2": {"apart": {"Co(Me-amd)2*": "Co to 3 Si; N to 1 Si (×2)", "H*": "H to 1 Si"}, "along_the_path": {"before": {"eV_against_the_top_on_the_structures_mesh": -1.34, "parting_C2–H5_Å": 1.1, "bonded": "Co to 3 Si; N to 1 Si (×2)"}, "top": {"eV_against_the_top_on_the_structures_mesh": 0.0, "parting_C2–H5_Å": 1.84, "bonded": "Co to 3 Si; H to 1 Si; N to 1 Si (×2)"}, "after": {"eV_against_the_top_on_the_structures_mesh": -0.35, "parting_C2–H5_Å": 4.33, "bonded": "Co to 3 Si; H to 1 Si; N to 1 Si"}}, "at_the_top": {"bonds_to_the_slab_Å": {"Co1–Si(l)": [2.16, 2.18, 2.23], "H5–Si(l)": [1.6], "N6–Si(l)": [1.97], "N21–Si(l)": [1.85]}, "own_bonds_Å": {"C2–N6": 1.34, "N6–C7": 1.4, "C7–C8": 1.5, "Co1–N12": 1.99, "C7–N12": 1.31, "N12–C13": 1.46, "C17–N21": 1.46, "N21–C22": 1.36, "C22–C23": 1.5, "Co1–N27": 1.99, "C22–N27": 1.32, "N27–C28": 1.46}, "bader_charge_e": -1.79, "bader_charges_e": {"Co1": -0.17, "C2": 0.47, "N6": -1.35, "C7": 0.95, "C8": 0.01, "N12": -1.09, "C13": 0.32, "C17": 0.34, "N21": -1.39, "C22": 1.01, "C23": 0.01, "N27": -1.13, "C28": 0.34}, "work_function_eV": {"the_layer_alone": 4.49, "with_it": 3.04}, "wavenumbers_cm-1": "555i 36 51 61 65 76 89 96 111 119 138 155 171 179 193 204 216 222 235 262 279 296 301 336 354 383 403 405 421 518 532 540 557 596 626 629 744 782 813 902 955 959 994 1004 1035 1047 1063 1082 1095 1106 1108 1137 1145 1178 1243 1314 1342 1352 1367 1378 1386 1412 1415 1415 1421 1425 1430 1433 1439 1445 1451 1457 1475 1479 1522 1537 2902 2908 2911 2930 2943 2957 2962 2978 2979 2998 3003 3015 3025 3042 3055 3061 3122", "structure_Å": "Co1 0.00 0.00 3.67; C2 1.98 3.58 4.52; H3 1.29 4.36 4.22; H4 2.61 3.75 5.40; H5 3.21 4.25 3.32; N6 1.69 2.33 4.15; C7 2.40 1.23 4.63; C8 3.81 1.39 5.13; H9 4.49 0.77 4.52; H10 4.15 2.43 5.04; H11 3.91 1.07 6.17; N12 1.80 0.06 4.52; C13 2.57 -1.13 4.87; H14 3.60 -1.10 4.47; H15 2.08 -2.01 4.44; H16 2.62 -1.26 5.96; C17 -4.12 0.93 5.04; H18 -4.05 1.37 6.05; H19 -4.96 0.21 5.02; H20 -4.36 1.75 4.35; N21 -2.86 0.33 4.64; C22 -2.26 -0.63 5.39; C23 -3.02 -1.25 6.52; H24 -2.36 -1.72 7.26; H25 -3.64 -0.51 7.04; H26 -3.71 -2.02 6.13; N27 -1.03 -0.99 5.06; C28 -0.47 -2.22 5.61; H29 0.19 -2.02 6.47; H30 -1.25 -2.94 5.92; H31 0.12 -2.72 4.83; Si(l) 0.71 1.73 2.54; Si(l) 0.57 -0.79 1.75; Si(l) -2.06 0.49 2.98; Si(l) 3.11 4.74 1.81"}}, "notes": ["Each method takes the free molecule at its own lowest spin, with 1 unpaired electron in rev-vdW-DF2, but 3 in r²SCAN+rVV10. On the surface they all began from rev-vdW-DF2's spin, so one that favours another may bind it too weakly, by up to several tenths of an eV.", "The two faces' tops are bound in unlike ways, so their difference includes a change of path."], "doubts": ["Some of these results are doubtful; see the notes after them."], "notes_on_the_results": {"doubts": ["Co(Me-amd)2* moves an atom of the slab or the layer by 1.1 Å, so it doesn't simply lie on the face as that was cut.", "Co(Me-amd)2* on the clean face has a moment, but r²SCAN+rVV10 would make the whole slab a magnet. So that method ran without spin, and its energy includes rev-vdW-DF2's change with spin, of -0.06 eV.", "The top moves an atom of the slab or the layer by 0.93 Å, so it doesn't simply lie on the face as that was cut.", "The clean face's top has a moment, but r²SCAN+rVV10 would make the whole slab a magnet. So that method ran without spin, and its energy includes rev-vdW-DF2's change with spin, of -0.00 eV."]}, "run_times": ["a search for a fragment's layers with the learned potential PET-MAD (160 atoms): 7,965 s on 16 vCPUs (AMD EPYC).", "anneals by molecular dynamics, and relaxations with a learned potential, and not DFT (150 atoms): 121 s on one shared H100.", "relaxations with a learned potential, and not DFT (150 atoms): 2 s on one shared H100.", "rev-vdW-DF2 relaxation of a slab in our DFT code, 5 runs (150 atoms): 144 to 450 s each on 16 vCPUs (AMD EPYC, Intel Xeon).", "rev-vdW-DF2 single point on a slab in our DFT code, with a search for lower electronic states, 4 runs (150 to 181 atoms): 63 to 3,100 s each on 16 vCPUs (AMD EPYC, Intel Xeon).", "a search for a fragment's poses with the learned potential PET-MAD (181 atoms): 5,257 s on 16 vCPUs (Intel Xeon).", "a search for a step's saddles with the learned potential PET-MAD, 2 runs (181 atoms): 3,857 to 3,907 s each on 16 vCPUs (Intel Xeon).", "rev-vdW-DF2 search for a saddle and its ends in our DFT code, with the learned potential PET-MAD choosing the steps, 2 runs (181 atoms): 3,103 to 4,703 s each on 16 vCPUs (Intel Xeon).", "r²SCAN+rVV10 single point on a slab in our DFT code, with a search for lower electronic states, 2 runs (150 to 181 atoms): 338 to 417 s each on 16 vCPUs (AMD EPYC, Intel Xeon).", "optB88-vdW single point on a slab in our DFT code, with a search for lower electronic states, 2 runs (150 to 181 atoms): 79 to 134 s each on 16 vCPUs (AMD EPYC, Intel Xeon).", "RPBE single point on a slab in our DFT code, with a search for lower electronic states, 2 runs (150 to 181 atoms): 70 to 91 s each on 16 vCPUs (AMD EPYC, Intel Xeon).", "rev-vdW-DF2 force constants of an adsorbate by finite differences in our DFT code, 6 runs (181 atoms): 1,178 to 4,087 s each on 16 vCPUs (Intel Xeon)."]}